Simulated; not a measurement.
{"material": "amorphous Si₃₈Ba₃₅B₂₇ oxynitride with 19% N", "nominal_atomic_percent": {"B": 11.33, "Ba": 14.68, "N": 11.03, "O": 47.02, "Si": 15.94}, "how_its_cells_were_made": "The learned potential PET-MAD-S 1.6 cooled 6 melts of about 100 atoms (starting temperature 4100 to 4500 K) at 110 to 120 K/ps, with its pressure corrected to DFT's, to 45% of their starting temperature, and then to 300 K in a few ps. VASP, in r²SCAN+rVV10 without spin, then relaxed each glass's atoms and volume at 0 K. Springs kept the hot anions from pairing. So fast a quench leaves more disorder than a real glass has, and the composition may really crystallise or unmix.", "caution": "Some of these results are doubtful; see the notes after them.", "cell": "Number 6 of 6. One cell's values scatter about the glass's.", "atoms_in_the_cell": {"B": 11, "Ba": 15, "N": 11, "O": 47, "Si": 16}, "structure": {"method": "A learned potential's quench, last relaxed in r²SCAN+rVV10 by our DFT code.", "cubic_cell_side_angstrom": 11.446, "positions_angstrom": {"B": [[3.39, 0.14, 7.48], [8.36, 6.71, 0.18], [7.03, 2.16, 6.95], [3.92, 1.75, 9.41], [10.96, 0.81, 8.19], [6.4, 9.92, 11.36], [9.37, 5.39, 2.04], [9.62, 6.04, 4.4], [4.57, 7.95, 3.86], [8.9, 1.46, 9.42], [1.01, 4.16, 4.78]], "Ba": [[2.23, 7.0, 5.91], [6.74, 3.92, 10.11], [11.09, 2.94, 10.86], [5.41, 7.37, 9.06], [0.78, 6.93, 2.22], [9.85, 9.66, 10.64], [4.16, 2.63, 5.68], [3.7, 10.75, 2.07], [10.75, 8.98, 6.7], [8.2, 8.89, 3.02], [9.43, 1.32, 5.1], [6.23, 11.2, 8.49], [1.98, 10.83, 10.04], [7.78, 1.31, 1.72], [5.55, 4.82, 2.46]], "N": [[8.7, 5.24, 5.18], [5.93, 4.63, 5.21], [9.53, 0.97, 8.37], [4.77, 0.03, 4.42], [5.3, 9.25, 0.11], [9.62, 6.33, 3.04], [10.51, 1.63, 2.3], [5.13, 8.18, 2.6], [3.44, 10.44, 6.84], [3.47, 1.27, 8.16], [6.67, 1.02, 6.2]], "O": [[3.92, 3.05, 9.91], [0.02, 0.36, 0.04], [8.18, 6.46, 10.22], [7.88, 3.14, 6.38], [1.44, 3.74, 6.11], [0.86, 8.65, 4.07], [10.17, 4.24, 1.89], [1.5, 5.22, 4.19], [11.03, 10.82, 4.88], [0.76, 10.8, 2.4], [8.47, 1.8, 10.56], [0.3, 2.01, 7.94], [3.84, 8.88, 4.63], [10.61, 6.45, 5.44], [9.28, 6.25, 7.84], [8.48, 5.52, 0.95], [0.77, 7.02, 7.98], [10.5, 4.12, 6.91], [6.42, 7.23, 6.33], [6.6, 2.32, 8.24], [8.56, 7.93, 0.61], [3.18, 8.53, 9.67], [8.62, 8.54, 5.6], [4.31, 5.93, 7.04], [6.36, 9.84, 5.83], [7.49, 11.29, 3.85], [3.21, 7.67, 0.78], [4.29, 0.92, 10.47], [5.69, 2.56, 0.63], [7.36, 10.7, 11.05], [2.24, 10.89, 4.43], [0.0, 3.34, 4.23], [0.98, 8.6, 11.23], [0.96, 4.42, 8.71], [3.32, 3.07, 3.36], [5.59, 6.52, 0.29], [7.44, 8.93, 8.05], [9.67, 10.62, 1.58], [7.64, 3.21, 3.65], [0.12, 11.07, 8.29], [4.58, 6.69, 4.47], [9.23, 4.13, 9.52], [1.1, 3.44, 1.79], [3.53, 3.94, 0.84], [10.83, 6.12, 10.04], [2.99, 1.67, 1.02], [1.94, 6.25, 10.34]], "Si": [[7.28, 8.63, 6.46], [2.68, 3.06, 1.93], [3.66, 10.45, 5.15], [9.39, 5.69, 9.39], [0.81, 6.03, 9.2], [11.14, 3.11, 2.63], [6.35, 11.32, 5.02], [7.48, 4.03, 5.03], [2.33, 7.81, 10.81], [9.73, 5.48, 6.48], [0.78, 10.26, 3.98], [0.46, 3.54, 7.42], [10.97, 0.15, 1.59], [4.9, 7.81, 0.98], [4.18, 2.48, 0.07], [5.37, 6.06, 5.83]]}}, "density": {"method": "The volume that VASP's r²SCAN+rVV10 gave after the learned potential's quench.", "known_error": "It was 4% from the measured density (root mean square) in 45 oxide glasses and dense films.", "g_per_cm3": 3.91}, "thermal_conductivity": {"method": "Calculated by the harmonic theory of Allen and Feldman, in r²SCAN+rVV10 without spin, by our plane-wave PAW DFT code. That relaxed the cell's atoms again at its volume, to 0.003 eV/Å, and found its force constants by perturbation theory, at 500 eV and Γ. They were interpolated to 4×4×4 wavevectors, with the long-ranged forces of the Born charges. A mode's diffusivity sums its couplings to the others by the heat flux, and we gave that sum's delta function a Gaussian's standard deviation of 1.3 meV, which is four spacings of the lower half of the modes. The modes have Bose–Einstein statistics, and the structure is frozen at every temperature. Anharmonicity, the long free paths of sound waves, any electrons' heat and a film's interfaces are left out.", "known_error": "It usually reads low, and it failed its check on films. For about 55 bulk oxide glasses at room temperature, it gave a median 0.8 of the measured value, and 0.65 to 1.1 for eight in ten. About a quarter of those were measured as diffusivities, which we multiplied by our own heat capacities. For 19 oxide and nitride films the median was 0.8 too, but that range was 0.5 to 1.6, and it predicted the changes between one laboratory's films no better than assuming none. In–Zn and In–Ga–Zn oxides read 0.45 to 0.75, and no oxide of Hf or Zr could be checked. Other temperatures are nearly unchecked, and the cold values can be much lower still, as Si₃N₄'s was at 100 K.", "cautions": ["Some of these results are doubtful; see the notes after them."], "at_300_k_w_per_m_k": 0.493, "along_x_y_and_z_at_300_k_w_per_m_k": [0.428, 0.467, 0.586], "by_temperature_w_per_m_k": {"100 K": 0.301, "150 K": 0.375, "200 K": 0.426, "250 K": 0.464, "300 K": 0.493, "400 K": 0.533, "500 K": 0.558, "600 K": 0.575}, "notes_on_the_results": {"cautions": ["In this cell, some interpolated modes away from Γ are imaginary, and are left out."]}}, "dielectric_response": {"method": "Perturbation theory in r²SCAN+rVV10 by our DFT code, on a shifted 2×2×2 mesh, with the ions' part from the harmonic modes at Γ. One soft mode can dominate that part in a cell.", "known_error": "These weren't themselves checked against measurements. In 356 oxide cells both constants were a median 2% above those of a method in VASP, whose static constant erred by about 25% against measured oxides. That one was 1.6 to 1.8 times too high for five of nine films with much La or Zr, and only 0.4 to 0.6 of the four highest measured constants, those of Nb₂O₅, SrTa₂O₆, LaLuO₃ and a bismuth borate.", "electronic_dielectric_constant": 2.97, "static_dielectric_constant": 11.8, "mean_born_charges_e": {"B": 1.95, "Ba": 2.64, "N": -2.13, "O": -1.87, "Si": 3.13}}, "notes_on_the_results": {"caution": ["In this cell, as last relaxed in r²SCAN+rVV10 by our DFT code, boron has only two neighbours within 2 Å at 3 of 11 sites. The learned potential's fast quench often leaves such atoms, which a real glass needn't have. In r²SCAN+rVV10, cells with them typically have a harmonic mode at 1,800 to 2,100 cm⁻¹, which cells without them lack."]}, "run_times": ["r²SCAN+rVV10 relaxation, perturbation theory with a field and Allen–Feldman sums in our DFT code (100 atoms): 473 s on 16 vCPUs (AMD EPYC)."]}